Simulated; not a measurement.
{"property": "adsorption energy", "adsorbate": "AlMe2(OiPr)", "adsorbate_name": "isopropoxodimethylaluminium", "adsorbate_formula": "C5H13AlO", "surface": "bare Ta(110)", "series": ["Adsorption of compounds of Al on bare Ta(110), changing the ligands", "Adsorption of AlMe2(OiPr) on the close-packed faces of bare metals, changing the metal"], "definition": "The energy of the slab with one adsorbate, less those of the relaxed clean slab and the free adsorbate, so that a negative one means binding. It has no zero-point, thermal or spin–orbit term.", "method": "Plane-wave PAW DFT, with a dipole correction and Gaussian smearing of 0.2 eV, extrapolated to none. r²SCAN+rVV10 relaxed the slabs at a cutoff of 570 eV with a shifted 3×3 mesh. rev-vdW-DF2 and vdW-DF2 each relaxed the lowest structure and its references again, with no search of its own (so a looser form may be lower in it) and with the slab scaled to its own lattice, at 510 eV (570 for vdW-DF2). The free adsorbate is in a box, at Γ with 0.01 eV of smearing, relaxed from a conformer that the learned potential OrbMol chose. The DFT code's cutoffs are the middle of a smooth edge, and its single points have its search for lower electronic states. The slab's runs have no spin.", "slab": "The slab was cut from the bulk crystal, with 4 atomic layers. The lowest 2 are held at the bulk's places. Its cell has 64 Ta, and one adsorbate on one side, which is 0.81 per nm².", "search": "The learned potential PET-MAD with D3 and another learned potential proposed poses from 240 starts and 48 further moves. DFT took a few steps in 13 trials, and went on to relax 8. The search was for the whole molecule, and didn't look for its reactions, whose products may lie much lower. Starts were put in contact, so a barrier may lie between the gas and a structure here.", "known_errors": "Against 16 measured energies of NH₃ and small organic molecules on Cu, Ag, Au and Pt, r²SCAN+rVV10 failed our check. It missed them by 0.22 eV on average (31% of their mean), always binding too strongly, and changes between like cases by 0.22 eV (42%). The other methods' errors in the energies were 11% in rev-vdW-DF2, 34% in vdW-DF2 and 55% in RPBE (4 cases). None of those adsorbates had Al. Against the RPA on its own structures, on Cu, Ru, Mo and TiN, r²SCAN+rVV10 bound molecules more strongly by 0.42 eV on average (44%, in 38 cases), and atoms and radicals by 0.45 eV (12%, in 17). rev-vdW-DF2 did so by 21% and 13%. In 70 random cases, two searches that were at least as thorough as this one differed by over 0.05 eV in five (by up to 1.2 eV, or about 50%), and in a sixth only one of them found a minimum with the molecule whole. So a lower structure is missed in a few per cent or more. In 25 cases, 1.3 to 2 times the area moved the energy by 0.02 eV on average (1%), and 0.19 at most. On ten metallic faces two more held layers moved CO's and O's energies by 0.06 eV on average (2%), and by 0.13 at most.", "notes": ["The energies count from a single molecule, but its vapour can be largely dimers or larger clusters, from which it would bind less strongly."], "adsorption_energy_eV": {"r²SCAN+rVV10": -2.99, "rev-vdW-DF2": -2.53, "vdW-DF2": -1.71}, "agreement": "The 3 functionals agree on the sign. They span 1.28 eV, or 43% of r²SCAN+rVV10's value.", "lower_product_from_another_start": {"about": "So in r²SCAN+rVV10 the whole adsorbate is at best metastable. The barrier to this wasn't calculated and may be high, and other products may lie lower.", "binding": "It is split into C5H12AlO (bonded to the surface's Ta) and H (bonded to the surface's Ta). Within the adsorbate 1 C–H bond opened.", "energy_from_the_same_zero_eV": {"r²SCAN+rVV10": -4.61, "rev-vdW-DF2": -3.8, "vdW-DF2": -2.58}}, "log10_of_the_desorption_rate_per_s": {"about": "Only an estimate, which takes the binding energy for the barrier. Its prefactor of 1e16 per second is assumed, and could be off by two or three powers of ten. Each 0.1 eV of error in the energy is about another, and r²SCAN+rVV10 mostly binds too strongly, so the true rate is probably higher, and may lie outside the range. A reaction may come first.", "150 °C": {"r²SCAN+rVV10": -20, "range_over_the_functionals": [-20, -4]}, "300 °C": {"r²SCAN+rVV10": -10, "range_over_the_functionals": [-10, 1]}}, "in_r²SCAN+rVV10": {"geometry": {"about": "A bond here is a distance within 0.4 Å of the sum of two covalent radii, or 0.3 Å with H.", "binding": "Its O is bonded to 1 Ta of the surface; its Al is bonded to 2 Ta of the surface; 1 of its C is bonded to 1 Ta of the surface; 1 of its H is bonded to 1 Ta of the surface.", "bonds_to_the_surface": {"adsorbate O (which had bonds to 1 C and 1 Al) to surface Ta": {"ang": [2.05], "bond_index_ICOBI": [0.55]}, "adsorbate Al (which had bonds to 2 C and 1 O) to surface Ta": {"ang": [2.81, 2.93], "bond_index_ICOBI": [0.26, 0.35]}, "adsorbate C (which had bonds to 1 Al and 3 H) to surface Ta": {"ang": [2.46], "bond_index_ICOBI": [0.31]}, "adsorbate H (which had bonds to 1 C) to surface Ta": {"ang": [2.17], "bond_index_ICOBI": [0.07]}}, "height_of_its_lowest_O_over_the_outermost_Ta_ang": 2.31, "its_most_changed_bonds_free_and_adsorbed_ang": {"Al–O": [[1.698, 1.867]], "Al–C": [[1.94, 2.066], [1.949, 1.958]], "C–O": [[1.416, 1.461]]}, "largest_move_in_the_slab_but_for_H_ang": {"Ta": 0.29}, "shortest_distance_to_its_periodic_images_ang": 5.56}, "parts_of_the_energy_eV": {"straining_the_slab": 0.44, "straining_the_adsorbate": 1.58, "between_its_periodic_images_without_the_slab": -0.01, "joining_the_two_in_those_shapes": -5.0}, "rVV10's_term_within_the_whole_eV": -0.63, "bader_charges_e": {"net_on_the_adsorbate's_atoms": -0.57, "at_its_closest_bonds_before_and_after": {"adsorbate O (which had bonds to 1 C and 1 Al)": [-1.43, -1.37], "adsorbate C (which had bonds to 1 Al and 3 H)": [-0.76, -0.79], "adsorbate Al (which had bonds to 2 C and 1 O)": [2.4, 1.79], "adsorbate H (which had bonds to 1 C)": [0.01, -0.06]}}, "dipole_of_the_free_adsorbate_debye": 0.88, "work_function_clean_and_covered_eV": [4.98, 4.12], "d_band_centre_of_the_clean_site_from_the_fermi_level_eV": {"Ta": 1.24}, "other_relaxed_structures": [{"binding": "Its O is bonded to 1 Ta of the surface; its Al is bonded to 2 Ta of the surface; 1 of its C is bonded to 1 Ta of the surface; 1 of its H is bonded to 1 Ta of the surface.", "closest_bonds": ["adsorbate O (which had bonds to 1 C and 1 Al) to surface Ta, 2.04 Å", "adsorbate Al (which had bonds to 2 C and 1 O) to surface Ta, 2.81 Å"], "energy_from_the_same_zero_eV": -2.96}], "structure": {"about": "In Å, from the slab's nearest atom, with z along the outward normal.", "cell_ang": [[11.41, 0.0, 0.0], [-3.803, 10.757, 0.0], [0.0, 0.0, 31.0]], "adsorbate": ["Al 1.60 1.11 2.14", "C 3.06 -0.35 2.34", "H 3.72 0.17 3.04", "H 3.81 -0.88 1.68", "H 2.56 -1.16 2.86", "C 1.64 2.33 3.68", "H 2.58 2.90 3.67", "H 1.59 1.79 4.63", "H 0.82 3.05 3.65", "C -1.56 0.70 3.76", "C -0.86 -0.45 3.07", "C -0.08 -1.35 3.99", "O 0.05 0.09 2.05", "H -2.31 0.31 4.44", "H -2.06 1.34 3.03", "H -0.85 1.30 4.33", "H -1.59 -1.04 2.51", "H 0.40 -2.16 3.44", "H 0.69 -0.78 4.53", "H -0.75 -1.79 4.73"], "nearest_atoms_of_the_slab": ["Ta 0.00 0.00 0.00", "Ta 2.93 0.03 -0.09", "Ta 3.88 -2.77 -0.29", "Ta 5.78 -0.03 -0.29", "Ta 1.93 2.66 -0.32", "Ta -2.85 -0.02 -0.32", "Ta -1.89 -2.71 -0.31", "Ta -0.96 2.69 -0.30", "Ta 0.94 -2.68 -0.35", "Ta 6.71 -2.74 -0.28"]}}, "as_the_other_functionals_relaxed_it": {"rev-vdW-DF2": {"lattice_longer_by_percent": 0.2, "bond_from_its_O_to_Ta_ang": 2.06}, "vdW-DF2": {"lattice_longer_by_percent": 2.7, "binding": "Its O is bonded to 1 Ta of the surface; its Al is bonded to 2 Ta of the surface.", "bond_from_its_O_to_Ta_ang": 2.11}}, "orbital_levels_from_the_vacuum_eV": {"about": "An empty level within 1.2 eV of the vacuum is left out.", "r²SCAN+rVV10": {"free_adsorbate": {"highest_filled": -6.43}}}, "runs_below": "They are those on the slab with its adsorbate, and any that ran out of memory. The references' had like inputs, and are left out with their warnings. The first steps were stopped after six on purpose, which the DFT code can call a failure.", "run_times": ["run in the DFT code that needed more memory, 22 runs: 39 to 1,444 s each on 8 vCPUs (AMD EPYC, Intel Xeon).", "relaxations with a learned potential, and not DFT (84 atoms): 39 s on one shared H100.", "search for poses with the learned potential PET-MAD-S 1.6.0 and D3 (84 atoms): 878 s on 16 vCPUs (AMD EPYC).", "r²SCAN+rVV10 first steps from several poses in the DFT code, 4 runs (84 atoms): 1,520 to 4,154 s each on 16 vCPUs (Intel Xeon).", "r²SCAN+rVV10 relaxation, 8 runs (84 atoms): 860 to 4,430 s each on 16 vCPUs (AMD EPYC, Intel Xeon).", "r²SCAN+rVV10 single point, 3 runs (84 atoms): 701 to 1,847 s each on 16 vCPUs (AMD EPYC, Intel Xeon).", "rev-vdW-DF2 relaxation, 2 runs (84 atoms): 626 to 1,667 s each on 16 vCPUs (AMD EPYC).", "rev-vdW-DF2 single point, 2 runs (84 atoms): 190 s each on 16 vCPUs (Intel Xeon).", "vdW-DF2 relaxation, 2 runs (84 atoms): 1,933 to 2,010 s each on 16 vCPUs (Intel Xeon).", "vdW-DF2 single point, 2 runs (84 atoms): 231 to 236 s each on 16 vCPUs (AMD EPYC)."]}